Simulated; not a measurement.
{"formula": "ZnSnAsP", "space_group": "I2_12_12_1", "property": "point defect", "of": {"defect": "O on P's site"}, "method": {"name": "HSE06 supercell at one k-point, with the atoms held where r²SCAN left them after a search in PBEsol, and corrected for its size", "program": "VASP 6.6.1, with our DFT code for the band gap and the permittivities, and pydefect 0.10.1 for the correction", "known_error": "Twenty donors' levels were 0.13 eV from measured ones on average, but the eight deeper than 0.1 eV were 0.3 off and the worst 1.2."}, "notes": ["Charges from +1 to −3 were calculated, in a supercell of 48 atoms whose images lie 10.8 Å apart. There, at one mean-value k-point, away from Γ, VASP relaxed 20 defect structures with PBEsol, and then, with r²SCAN, the best at each charge that the defect held. A relaxation stops, often at its first step in the second functional, once it is predicted to gain under 4 meV more in the first or 8 meV in the second, and that gain is counted. One that runs out of steps may have up to 50 meV left. The size correction (after Kumagai and Oba) uses a static permittivity of 14.1 to 14.3 by axis.", "Only the nearest neighbours are listed, so longer bonds may be left out."], "caution": "Some of these results are doubtful; see the notes after them.", "structure": {"cell": {"a": 5.737, "b": 5.766, "c": 11.557}, "sites": [["Zn", "4c", 0, 0.25, 0.1164], ["Sn", "4c", 0, 0.25, 0.6236], ["As", "4a", 0.779, 0, 0.25], ["P", "4b", 0.25, 0.0169, 0]], "relaxed_in": "r²SCAN", "starting_structure": "a calculated one, made by putting other elements into a structure from the Materials Project or the Crystallography Open Database and relaxing it with the learned potential PET-OMat"}, "values": {"host_band_gap_eV": 1.14, "stable_charges": [1, -1], "transition_levels": [{"charges": "+1/-1", "above_valence_band_eV": 0.75, "below_conduction_band_eV": 0.39}]}, "ground_state": {"method": "r²SCAN", "program": "our DFT code", "energy_above_hull_meV_per_atom": 5, "magnetic_order": "none"}, "notes_on_the_results": {"notes": ["VASP then ran HSE06 on four of the defect's structures and on the perfect cell, with the atoms held. Those are the states that were stable in r²SCAN or might become so, and the hybrid hasn't tested any other charge. The valence-band top is the perfect cell's highest level, moved by r²SCAN's step from its k-point to the true top, and the gap of 1.1 eV is HSE06's by our DFT code. These values leave out spin–orbit coupling, which narrows the ground state's gap by 0.06 eV.", "As the Fermi level rises through the gap, the defect's charge goes from +1 to −1. (+1/−1) lies 0.75 eV above the valence-band top and 0.39 eV below the conduction-band bottom. It takes more than one electron at once (negative U), and there the charge 0 lies 0.22 eV higher.", "Counting from the valence-band top, the study from r²SCAN's energies, in the same gap, has (+1/−1) at 0.66 eV.", "At a charge of +1, it has 2 Sn at 2.13 Å and 1 Zn at 2.15 Å, where P had 2 Zn at 2.38 Å and 2 Sn at 2.54 Å (of which 1 Zn is now 3.46 Å away), and lies 0.6 Å off the site. At a charge of −1, it has 2 Zn at 2.01 to 2.05 Å and 1 Sn at 2.05 Å, where P had 2 Zn at 2.38 Å and 2 Sn at 2.54 Å (of which 1 Sn is now 2.99 Å away), and lies 0.8 Å off the site.", "Not every starting structure settled in the search for a distortion that traps an electron at a charge of +1, so a lower state at a charge of 0 may have been missed.", "The remaining notes are on the crystal's structure and ground state.", "At its size, the gap in r²SCAN is typically 20 to 40% too narrow, by our tests, and can be under half the real one."]}, "run_times": {"this_property": ["Our DFT code, r²SCAN single point (8 atoms, 48 k-points): 7 s on 4 vCPUs (AMD EPYC).", "Our DFT code, HSE06 single point with band energies (8 atoms, 75 k-points, bands at 1 k-point): 56 s on 16 vCPUs (AMD EPYC).", "Our DFT code, r²SCAN single point with band energies (8 atoms, 5×5×5 k-mesh, bands at 4 k-points): 12 s on 4 vCPUs (AMD EPYC).", "Our DFT code, r²SCAN DFPT Γ-point phonons, permittivity and Born charges with their ground state (8 atoms, 200 k-points, further k-points of its own for the field's response): 6.9 min on 16 vCPUs (AMD EPYC).", "pydefect, finite-size charge corrections, 23 runs: 2 to 7 s each on 4 vCPUs, summing to 67 s.", "Its runs, timed or not, include those on the perfect crystal, and the semilocal search for the defect's structures."]}}